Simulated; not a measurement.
{"formula": "CrFe2Zn", "space_group": "Cmmm", "property": "Bader charges", "method": {"name": "r²SCAN, with Bader's analysis of the density", "program": "our DFT code", "known_error": "In our tests on over 100 crystals, our DFT code's and VASP's mean charges of an element differed by 0.01 e in the median, and by about 0.3 e at most, in perchlorates, where our DFT code's match a calculation with all the electrons."}, "notes": ["A Bader charge is not an oxidation state: in a salt it's usually smaller, and in an alloy it also counts how the atoms share the space.", "Our own script averages the atoms' charges, and gives any maximum of the density on a bond between two like atoms of a non-metal or metalloid to those atoms.", "Electrons between the atoms, as in an electride, count as an atom's unless the density has a maximum there.", "The remaining notes are on the crystal's structure and ground state.", "r²SCAN puts the magnetic metals Cr, Fe and Co too low in energy beside many of their compounds, so one that has been made can seem unstable, most of all where that element is among its competing phases.", "r²SCAN can give a metal moments that are too large, or that the real one lacks, and can choose the wrong order."], "caution": "The crystal's structure or ground state is in some doubt; see the notes after the results.", "values": {"mean_charges_e": {"Cr": 0.26, "Fe": -0.08, "Zn": -0.09}, "mean_basin_volumes_Å3": {"Cr": 11.2, "Fe": 12.1, "Zn": 12.5}}, "structure": {"cell": {"a": 2.941, "b": 3.964, "c": 8.218}, "sites": [["Cr", "2a", 0, 0, 0], ["Fe", "4l", 0, 0.5, 0.2438], ["Zn", "2d", 0, 0, 0.5]], "relaxed_in": "r²SCAN", "starting_structure": "a calculated one from the Alexandria database"}, "ground_state": {"method": "r²SCAN", "program": "our DFT code", "energy_above_hull_meV_per_atom": 207, "magnetic_order": "ferrimagnetic", "kind_of_order_is_decided_in_this_method": false}, "notes_on_the_results": {"notes": ["The remaining notes are on the crystal's structure and ground state.", "The magnetic order is undecided, since the lowest states are too close to rank with confidence."]}, "run_times": {"this_property": ["Our DFT code, r²SCAN single point with Bader charges (4 atoms, 4,232 k-points, spin-polarised): 39 s on 16 vCPUs (AMD EPYC)."]}}